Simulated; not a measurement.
{"formula": "Ca3Y2TaN6", "space_group": "C2/m", "property": "magnetic moments under pressure", "method": {"name": "r²SCAN, from cells of slightly less and more volume with the shape and atoms relaxed, at 0 K", "program": "dft", "known_error": "In our tests of r²SCAN on three strongly magnetic metals, the net moment's fall with pressure was within 12% of the measured one in two of them, but three times too small in YFe₂, and in 29 crystals whose d ln m/d ln V was 1 or more, another meta-GGA found no magnetic order in half, and typically differed by a factor of two in the rest."}, "notes": ["The values leave out spin–orbit coupling."], "caution": "The crystal's structure or ground state is in some doubt; see the notes after the results.", "structure": {"cell": {"a": 5.86, "b": 10.153, "c": 5.937, "beta": 109.26}, "sites": [["Ca", "2a", 0, 0, 0], ["Ca", "4g", 0, 0.3359, 0], ["Y", "4h", 0, 0.1667, 0.5], ["Ta", "2d", 0, 0.5, 0.5], ["N", "4i", 0.2688, 0, 0.7168], ["N", "8j", 0.2253, 0.348, 0.7203]], "relaxed_in": "r²SCAN", "starting_structure": "a calculated one from the Alexandria database"}, "values": {"log_moment_slope_with_log_volume": null, "hydrostatic_bulk_modulus_GPa": 149}, "ground_state": {"method": "r²SCAN", "program": "dft", "energy_above_hull_meV_per_atom": 76, "magnetic_order": "ferromagnetic", "kind_of_order_is_decided_in_this_method": false}, "notes_on_the_results": {"notes": ["With 2% less and more volume (steps of 0.02 in ln V), and the shape and atoms relaxed, in the same magnetic order, the pressure changes by +3.11 and −2.86 GPa, which is a bulk modulus of 149 GPa. Each 1% of volume changes a by 0.31%, b by 0.32% and c by 0.36%, and the angles too.", "The moments are too weak for a slope, at 0.037 μB per atom. From the squeezed cell to the stretched one, the integral of the spin density's size is 0.038, 0.037 and 0.038 μB per atom.", "The remaining notes are on the crystal's structure and ground state.", "The magnetic order is undecided, since no order with opposed spins was tried. DFT often gives a metal weak moments that the real one lacks, so this one's may not be real.", "The ground state's Fermi level lies about 0.5 eV below a gap of about 1.3 eV, with 1 hole between them for every 12 atoms."]}, "run_times": {"this_property": ["r²SCAN relaxation in a fixed cell, 7 runs (12 atoms, 576 k-points, spin-polarised): from 55 s (1 step) to 96 s (4 steps) on 16 vCPUs (Intel Xeon), summing to 9.0 min."]}}